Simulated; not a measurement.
{"material": "amorphous SiO₂/largely crystalline HfO₂ with an oxide layer of 75% Ca and 25% Sr", "family": "dipole layers between amorphous silica and largely crystalline hafnia", "design": {"dopant": "Sr", "codopant": "Ca", "share": 75}, "added_cations_1e14_per_cm2": {"Ca": 5.44, "Sr": 1.81}, "method": "Learned potentials made this structure. NEP89 quenched the two films, and PET-MAD relaxed them, and then, with every mass set to 25 u, melted the middle of the stack at 5000 K, held it at 3200 K for 4.5 ps, cooled it to 1400 K in 9 ps and then to 100 K, and relaxed it. r²SCAN at 500 eV (PAW, Γ point, dipole correction) then relaxed it for up to 12 steps, towards 0.12 eV/Å. Atoms tagged 0 stayed where the potentials put them, and those tagged 2 moved as one body. The undoped stacks' and crystalline oxides' values were calculated beforehand in the DFT code, with the same PAW files. A threshold shift is the vacuum step of a blank, which is the same stack with a layer of HfO₂, less this stack's.", "check_against_measurements": "This method missed its check: for six elements, differences between mean shifts were 0.32 V off, where 0.25 was allowed and predicting no change gives 0.44. That supports a large change's direction, and not its size. The other quantities are unchecked. No measured shift was compared for Ca. Measured with Sr alone, in other stacks: the most negative of five caps of unknown dose (Kirsch et al., Applied Physics Letters, 2008), whose shifts were 0.25 to 0.6 V in size (Sivasubramani et al., VLSI Symposium 2007).", "limits": "There is no silicon channel, gate metal or fixed charge, and the layer was put at the interface by hand. The potentials have no explicit long-range electrostatics. PET-MAD's energies favour large dipoles more than r²SCAN's do, so it probably exaggerates differences between layers. The slab's free faces can set its gap. The melt's height is fixed by an assumed volume for each oxide, which the added thickness mostly repeats.", "note": "This is one small glass. Its step scatters from glass to glass by 0.6 to 1.2 V, depending on the layer, so only the mean of many is a prediction. A state's shares are as the DFT code divides it among the atoms, and another division would give other shares.", "zero_of_the_shifts": "The blank only adds HfO₂ to HfO₂, which should shift nothing, yet its vacuum step lies 0.26 ± 0.05 V from that of the stack with no layer, for an unknown cause. So the zero of these shifts is unsure by about that much, and those from the blank were mostly more negative than the measured ones.", "threshold_shift_of_all_cells_V": {"mean": -0.994, "standard_error": 0.088, "cells": 128, "mean_from_the_stack_with_no_layer": -0.729}, "r2SCAN": {"vacuum_step_hafnia_less_silica_eV": -0.019, "slab_gap_eV": 3.789, "highest_filled_state_shares": {"O": 0.95, "Si": 0.0, "Hf": 0.04, "Ca": 0.01, "Sr": 0.0}, "lowest_empty_state_shares": {"O": 0.67, "Si": 0.17, "Hf": 0.02, "Ca": 0.07, "Sr": 0.07}, "threshold_shift_V": -0.949, "largest_force_left_eV_per_angstrom": 0.085, "dopants": {"Ca": {"effective_coordination_number": 4.93, "oxygen_bond_angstrom": 2.309, "share_of_its_oxygens_on_Si": 0.3, "share_of_its_oxygens_on_Hf": 0.74}, "Sr": {"effective_coordination_number": 4.18, "oxygen_bond_angstrom": 2.466, "share_of_its_oxygens_on_Si": 0.38, "share_of_its_oxygens_on_Hf": 0.62}}, "Si_O_Si_bridges": 45, "oxygens_on_one_Si": 6, "O_O_bonds": 0}, "structure_from_the_learned_potentials": {"cell_angstrom": [10.5, 10.5, 29.0], "elements": "O O O Si O O Si O O Si Si Si O O Si Si O Si O Si O Si Si Si O O Si O Si O O O Si Si O O Si O O Si O O Si O O O O O O O O O O Si O Si Si O O Si O O O O O O O O Si O O O O Hf Hf O O O O O O O O Hf Hf O O Hf O O O Hf O O O O Hf Hf O O O O Hf O Hf O O O Hf O Hf Hf O O O O O Hf Hf Hf O O O Hf Hf O O Hf O Hf O O O Hf O Hf O O O O Hf O Hf O O O O O O Ca Ca Ca O Ca Sr O Ca Sr O Ca", "tags": "0110111100111100010000100000110111010111101111010000110011100111100010102121122122212112121111111122221112222122121112211221221112222211211222111111111111111111", "positions_angstrom": [[9.99, 1.163, 5.498], [6.269, 1.641, 10.672], [4.46, 9.534, 14.836], [6.334, 0.602, 7.288], [10.324, 8.45, 9.433], [7.355, 5.615, 12.508], [8.12, 4.219, 12.106], [1.163, 8.803, 11.456], [8.33, 4.993, 7.99], [7.31, 4.896, 9.254], [10.277, 1.72, 9.369], [3.977, 8.892, 9.702], [7.904, 10.214, 11.206], [0.222, 2.857, 10.392], [10.016, 8.405, 7.878], [2.273, 7.023, 7.108], [2.165, 5.665, 6.21], [7.39, 6.912, 11.543], [5.89, 4.426, 8.574], [10.462, 2.546, 6.287], [2.137, 4.033, 8.279], [7.879, 7.685, 6.064], [3.378, 3.708, 11.846], [8.198, 4.75, 6.374], [9.816, 9.944, 7.378], [5.176, 10.099, 6.736], [4.969, 8.501, 6.958], [7.59, 0.715, 6.269], [4.851, 1.085, 11.22], [7.225, 6.389, 10.009], [8.616, 7.689, 7.502], [3.73, 2.239, 11.226], [0.484, 4.148, 11.253], [7.767, 9.128, 12.392], [2.608, 6.528, 8.633], [7.786, 3.969, 10.51], [9.007, 10.452, 6.053], [1.735, 3.78, 12.237], [3.469, 4.728, 10.543], [7.449, 0.72, 10.038], [2.88, 9.947, 12.738], [3.49, 7.952, 6.513], [2.592, 8.448, 12.177], [8.751, 7.804, 12.02], [8.705, 1.585, 9.608], [5.094, 0.697, 12.813], [8.546, 9.016, 5.301], [9.74, 4.62, 12.16], [6.987, 0.029, 8.653], [0.841, 7.789, 7.157], [8.214, 6.169, 5.531], [1.482, 3.083, 5.926], [3.694, 7.998, 11.046], [3.861, 0.116, 13.81], [6.249, 7.796, 6.22], [5.566, 3.624, 7.175], [2.351, 5.158, 9.439], [6.435, 8.171, 12.029], [0.613, 0.424, 9.822], [2.477, 4.132, 6.694], [10.492, 2.224, 7.87], [7.849, 3.143, 13.223], [4.529, 10.327, 10.258], [2.46, 9.229, 9.152], [4.041, 4.126, 13.225], [5.664, 2.043, 7.488], [4.088, 3.887, 6.547], [4.992, 8.235, 8.547], [1.038, 9.384, 9.959], [6.736, 4.058, 6.127], [0.964, 5.352, 10.282], [9.41, 3.754, 5.944], [3.627, 0.361, 21.685], [9.143, 0.353, 19.556], [2.215, 5.618, 22.17], [5.039, 1.095, 18.474], [2.334, 9.155, 20.002], [8.836, 2.12, 23.65], [8.837, 9.115, 23.651], [2.791, 5.652, 19.96], [1.1, 0.369, 21.885], [6.351, 3.87, 21.885], [0.778, 9.119, 23.697], [6.6, 5.506, 18.178], [10.131, 0.368, 23.277], [2.992, 5.648, 15.894], [7.889, 3.89, 17.934], [2.216, 9.118, 22.171], [5.382, 3.899, 18.661], [8.836, 5.62, 23.652], [2.668, 0.113, 17.732], [9.27, 3.875, 19.536], [10.203, 9.012, 19.546], [0.152, 7.082, 17.94], [10.29, 5.508, 19.983], [4.886, 9.147, 19.812], [3.543, 7.519, 19.537], [6.87, 2.042, 17.849], [8.879, 7.363, 21.693], [3.586, 9.116, 23.643], [8.879, 0.364, 21.694], [0.777, 2.119, 23.698], [0.968, 9.014, 17.843], [5.218, 6.951, 18.574], [1.278, 5.568, 17.118], [6.352, 0.371, 21.885], [3.626, 3.865, 21.687], [1.098, 3.868, 21.882], [4.879, 7.368, 23.272], [2.652, 7.678, 17.737], [7.467, 9.119, 22.178], [2.214, 2.119, 22.17], [7.806, 7.319, 18.073], [6.025, 2.118, 23.698], [2.643, 3.87, 17.752], [6.126, 5.467, 16.254], [7.671, 2.042, 19.853], [4.878, 0.367, 23.271], [10.131, 3.868, 23.276], [4.321, 0.368, 16.517], [2.684, 2.092, 19.975], [1.101, 7.368, 21.884], [6.352, 7.37, 21.887], [3.589, 3.866, 19.461], [4.879, 3.868, 23.271], [6.026, 5.618, 23.699], [10.479, 4.077, 17.655], [6.5, 8.822, 18.616], [7.697, 5.576, 20.023], [7.466, 2.119, 22.177], [3.584, 2.116, 23.641], [3.586, 5.62, 23.642], [0.779, 5.617, 23.697], [10.131, 7.367, 23.276], [8.111, 1.893, 16.138], [9.296, 7.169, 19.572], [3.628, 7.364, 21.686], [5.463, 9.295, 16.998], [7.754, 9.134, 20.15], [8.876, 3.867, 21.694], [7.466, 5.619, 22.179], [6.026, 9.12, 23.698], [3.633, 0.262, 19.606], [0.311, 9.036, 15.981], [10.236, 2.13, 19.765], [5.54, 1.94, 16.138], [2.27, 7.382, 13.296], [3.305, 1.235, 14.827], [8.061, 9.756, 13.831], [8.969, 10.329, 16.171], [4.461, 3.959, 15.746], [2.13, 5.316, 13.958], [0.323, 5.648, 15.332], [6.926, 1.44, 14.221], [8.792, 4.202, 15.69], [7.644, 0.074, 18.06], [1.147, 2.128, 18.029], [10.442, 7.809, 14.054], [10.35, 0.325, 17.864], [4.432, 7.373, 16.144]]}, "structure_after_r2SCAN": {"cell_angstrom": [10.5, 10.5, 29.0], "elements": "O O O Si O O Si O O Si Si Si O O Si Si O Si O Si O Si Si Si O O Si O Si O O O Si Si O O Si O O Si O O Si O O O O O O O O O O Si O Si Si O O Si O O O O O O O O Si O O O O Hf Hf O O O O O O O O Hf Hf O O Hf O O O Hf O O O O Hf Hf O O O O Hf O Hf O O O Hf O Hf Hf O O O O O Hf Hf Hf O O O Hf Hf O O Hf O Hf O O O Hf O Hf O O O O Hf O Hf O O O O O O Ca Ca Ca O Ca Sr O Ca Sr O Ca", "tags": "0110111100111100010000100000110111010111101111010000110011100111100010102121122122212112121111111122221112222122121112211221221112222211211222111111111111111111", "positions_angstrom": [[9.99, 1.163, 5.498], [6.363, 1.616, 10.656], [4.692, 9.305, 14.627], [6.334, 0.602, 7.288], [10.35, 8.471, 9.425], [7.432, 5.488, 12.493], [8.237, 4.127, 12.051], [1.217, 8.816, 11.438], [8.33, 4.993, 7.99], [7.31, 4.896, 9.254], [10.34, 1.715, 9.376], [4.006, 8.877, 9.703], [7.943, 10.095, 11.162], [0.285, 2.855, 10.392], [10.016, 8.405, 7.878], [2.273, 7.023, 7.108], [2.165, 5.665, 6.21], [7.431, 6.794, 11.547], [5.89, 4.426, 8.574], [10.462, 2.546, 6.287], [2.137, 4.033, 8.279], [7.879, 7.685, 6.064], [3.518, 3.595, 11.701], [8.198, 4.75, 6.374], [9.816, 9.944, 7.378], [5.176, 10.099, 6.736], [4.969, 8.501, 6.958], [7.59, 0.715, 6.269], [4.946, 1.031, 11.172], [7.154, 6.352, 10.009], [8.616, 7.689, 7.502], [3.774, 2.127, 11.062], [0.601, 4.116, 11.282], [7.945, 8.972, 12.322], [2.608, 6.528, 8.633], [7.896, 3.954, 10.446], [9.007, 10.452, 6.053], [1.896, 3.715, 12.191], [3.56, 4.676, 10.449], [7.515, 0.662, 10.038], [2.947, 9.952, 12.726], [3.49, 7.952, 6.513], [2.636, 8.456, 12.171], [8.853, 7.636, 11.864], [8.785, 1.51, 9.638], [5.219, 0.627, 12.738], [8.546, 9.016, 5.301], [9.849, 4.586, 12.182], [6.987, 0.029, 8.653], [0.841, 7.789, 7.157], [8.214, 6.169, 5.531], [1.482, 3.083, 5.926], [3.74, 7.991, 11.04], [4.044, -0.006, 13.76], [6.249, 7.796, 6.22], [5.566, 3.624, 7.175], [2.393, 5.151, 9.431], [6.55, 8.058, 12.116], [0.709, 0.433, 9.791], [2.477, 4.132, 6.694], [10.492, 2.224, 7.87], [8.045, 2.959, 13.079], [4.626, 10.283, 10.209], [2.501, 9.213, 9.133], [4.331, 3.953, 13.003], [5.664, 2.043, 7.488], [4.088, 3.887, 6.547], [4.992, 8.235, 8.547], [1.087, 9.383, 9.945], [6.736, 4.058, 6.127], [1.048, 5.345, 10.327], [9.41, 3.754, 5.944], [4.231, -0.039, 21.425], [9.719, -0.012, 19.296], [2.819, 5.218, 21.91], [5.591, 0.73, 18.264], [2.923, 8.748, 19.775], [9.44, 1.719, 23.39], [9.442, 8.715, 23.391], [3.394, 5.25, 19.669], [1.704, -0.032, 21.625], [6.955, 3.469, 21.625], [1.382, 8.719, 23.437], [7.181, 5.15, 17.889], [10.736, -0.033, 23.017], [3.529, 5.358, 15.716], [8.468, 3.535, 17.682], [2.82, 8.718, 21.91], [5.973, 3.518, 18.396], [9.441, 5.219, 23.392], [3.205, -0.286, 17.535], [9.844, 3.5, 19.293], [10.773, 8.651, 19.273], [0.726, 6.706, 17.712], [10.865, 5.134, 19.713], [5.467, 8.761, 19.499], [4.124, 7.132, 19.269], [7.405, 1.714, 17.633], [9.483, 6.962, 21.432], [4.19, 8.715, 23.383], [9.484, -0.037, 21.434], [1.381, 1.719, 23.438], [1.499, 8.648, 17.571], [5.784, 6.596, 18.246], [1.83, 5.188, 16.936], [6.956, -0.03, 21.624], [4.23, 3.465, 21.427], [1.702, 3.468, 21.622], [5.483, 6.968, 23.012], [3.22, 7.359, 17.494], [8.071, 8.719, 21.918], [2.818, 1.719, 21.909], [8.383, 6.95, 17.769], [6.629, 1.718, 23.438], [3.249, 3.477, 17.494], [6.685, 5.078, 15.981], [8.238, 1.679, 19.609], [5.483, -0.033, 23.01], [10.736, 3.467, 23.016], [4.845, 0.038, 16.357], [3.26, 1.705, 19.72], [1.705, 6.967, 21.624], [6.956, 6.969, 21.626], [4.185, 3.46, 19.211], [5.483, 3.467, 23.011], [6.63, 5.217, 23.439], [11.06, 3.672, 17.408], [7.081, 8.465, 18.315], [8.272, 5.212, 19.749], [8.07, 1.719, 21.916], [4.188, 1.716, 23.38], [4.19, 5.219, 23.382], [1.383, 5.217, 23.436], [10.735, 6.967, 23.016], [8.601, 1.57, 15.888], [9.848, 6.8, 19.318], [4.232, 6.963, 21.425], [6.093, 8.986, 16.649], [8.329, 8.711, 19.865], [9.48, 3.466, 21.434], [8.07, 5.218, 21.918], [6.63, 8.72, 23.438], [4.186, -0.142, 19.385], [0.733, 8.64, 15.75], [10.806, 1.751, 19.509], [6.041, 1.613, 15.943], [2.347, 7.338, 13.233], [3.634, 1.077, 14.872], [8.371, 9.559, 13.736], [9.5, 10.061, 15.93], [4.898, 3.602, 15.586], [2.624, 5.271, 13.816], [0.835, 5.3, 15.172], [7.294, 1.177, 14.072], [9.375, 3.798, 15.468], [8.207, -0.262, 17.819], [1.738, 1.744, 17.779], [10.54, 7.344, 13.984], [10.914, -0.021, 17.6], [4.995, 7.055, 15.919]]}, "run_times": ["melt and quench of 2 cells with the learned potential PET-MAD, 64 runs (160 atoms): 1,913 to 5,039 s each on 4 vCPUs (AMD EPYC, Intel Xeon).", "r²SCAN relaxation, 128 runs (160 atoms): 140 to 830 s each on 16 vCPUs (AMD EPYC, Intel Xeon).", "HSE06 single point, 4 runs (160 atoms): 437 to 638 s each on 16 vCPUs (AMD EPYC)."]}